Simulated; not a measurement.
{"formula": "C4H2ClN3O2", "space_group": "Pna2_1", "property": "Bader charges", "method": {"name": "r²SCAN+rVV10, with Bader's analysis of the density", "program": "our DFT code", "known_error": "In our tests on over 100 crystals, our DFT code's and VASP's mean charges of an element differed by 0.01 e in the median, and by about 0.3 e at most, in perchlorates, where our DFT code's match a calculation with all the electrons."}, "notes": ["Sites are numbered by element in the order of the structure's list, and are given only where an element's atoms differ by 0.05 e or more.", "A Bader charge is not an oxidation state: in a salt it's usually smaller, and in an alloy it also counts how the atoms share the space.", "Our own script averages the atoms' charges, and gives any maximum of the density on a bond between two like atoms of a non-metal or metalloid to those atoms.", "The remaining notes are on the crystal's structure and ground state.", "In a crystal of molecules, the gap in r²SCAN+rVV10 was typically 35 to 45% narrower than by G₀W₀ in our tests."], "values": {"mean_charges_e": {"C": 0.73, "H": 0.16, "O": -0.48, "N": -0.71, "Cl": -0.16}, "charges_of_unlike_sites_e": {"C1": 1.33, "C2": 0.66, "C3": 0.64, "C4": 0.28, "N1": -1.24, "N2": -1.25, "N3": 0.37}, "mean_basin_volumes_Å3": {"C": 8.1, "H": 5.1, "O": 15.4, "N": 12.7, "Cl": 27.8}}, "structure": {"cell": {"a": 7.798, "b": 13.115, "c": 5.459}, "sites": [["C", "4a", 0.0694, 0.1331, 0], ["C", "4a", 0.0839, 0.8262, 0.1653], ["C", "4a", 0.1964, 0.9331, 0.4815], ["C", "4a", 0.2173, 0.884, 0.2584], ["H", "4a", 0.0959, 0.7854, -0.0065], ["H", "4a", 0.2025, 0.4794, 0.0597], ["O", "4a", 0.0001, 0.4297, 0.7354], ["O", "4a", 0.1159, 0.3575, 0.4181], ["N", "4a", 0.0498, 0.9244, 0.605], ["N", "4a", 0.0623, 0.1827, 0.7884], ["N", "4a", 0.1217, 0.3913, 0.6276], ["Cl", "4a", 0.2412, 0.6453, 0.6604]], "relaxed_in": "r²SCAN+rVV10", "starting_structure": "a measured one from the Crystallography Open Database"}, "ground_state": {"method": "r²SCAN+rVV10", "program": "our DFT code", "energy_above_hull_meV_per_atom": 512, "magnetic_order": "none"}, "notes_on_the_results": {"notes": ["The remaining notes are on the crystal's structure and ground state.", "Its volume ends 8% smaller than in the measured structure from which it began. The calculation leaves out thermal and zero-point expansion."]}, "run_times": {"this_property": ["Our DFT code, r²SCAN+rVV10 single point with Bader charges (48 atoms, 105 k-points): 26 s on 16 vCPUs (AMD EPYC)."]}}